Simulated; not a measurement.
{"formula": "Y8P3NS3", "space_group": "R-3m", "property": "plasma frequency and Fermi velocity", "method": {"name": "r²SCAN", "program": "The DFT code and BoltzTraP2 26.3.1", "known_error": "In our tests on 28 metals, its plasma frequencies missed the measured ones by 13% in the median and were mostly too high, most of all in the magnets Fe and FeSn, at 1.7 and 2.6 times the measured."}, "notes": ["BoltzTraP2 interpolated the bands from 489 irreducible k-points. The sums over the Fermi surface are at 300 K, without spin–orbit coupling. The plasma frequency is Drude's, unscreened. All electrons are taken to have one mean free path λ, which isn't calculated. Correlations that make electrons heavier are left out."], "values": {"plasma_frequency_eV": 2.99, "rms_fermi_velocity_1e5_m_per_s": 3.74, "resistivity_times_mean_free_path_1e-16_ohm_m2": 23.9, "lowest_plasma_frequency_eV": 2.89, "highest_plasma_frequency_eV": 3.17, "resistivity_times_mean_free_path_along_best_axis_1e-16_ohm_m2": 22.8, "resistivity_times_mean_free_path_along_worst_axis_1e-16_ohm_m2": 24.4}, "structure": {"cell": {"a": 7.814, "c": 19.07}, "sites": [["Y", "6c", 0, 0, 0.2475], ["Y", "18h", 0.1524, 0.8476, 0.0778], ["P", "9d", 0.5, 0, 0.5], ["N", "3a", 0, 0, 0], ["S", "9e", 0.5, 0, 0]], "relaxed_in": "r²SCAN", "starting_structure": "a calculated one from the Alexandria database"}, "ground_state": {"method": "r²SCAN", "program": "dft", "energy_above_hull_meV_per_atom": 78, "magnetic_order": "none"}, "notes_on_the_results": {"notes": ["The plasma frequency is 2.89 eV in the ab plane and 3.17 along c, with a root mean square of 2.99. On their own k-mesh, these sums have 0.55 states per eV and atom at the Fermi level.", "The resistivity times λ is 24.4 × 10⁻¹⁶ Ω m² in the ab plane and 22.8 along c, with a harmonic mean of 23.9."]}, "run_times": {"this_property": ["r²SCAN single point with band energies, 7 runs (15 atoms, 5×5×5 k-mesh): from 11 s (bands at 32 k-points) to 43 s (bands at 320 k-points) on 16 vCPUs (Intel Xeon), summing to 2.9 min.", "BoltzTraP2, band interpolation and Boltzmann transport, 4 runs (15 atoms, 5 bands): from 4 s (85 irreducible k-points) to 6 s (489 irreducible k-points) on 4 vCPUs (AMD EPYC), summing to 19 s.", "Together these used 47 vCPU-minutes."]}}